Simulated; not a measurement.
{"formula": "Cu2GaAlTe4", "space_group": "I-4", "property": "point defect", "of": {"defect": "Co on Cu's site", "site": ["Cu", "2c", 0, 0.5, 0.25]}, "method": {"name": "DD-RSH-CAM supercell at one k-point, with the atoms held where r²SCAN+rVV10 left them after a search in PBEsol, and corrected for its size", "program": "VASP 6.6.1, with our DFT code for the band gap and the permittivities, and pydefect 0.10.1 for the correction", "known_error": "Only four levels of V to Ni in semiconductors were checked, which were 0.5 eV from measured ones on average and up to 1.2."}, "notes": ["Charges from +4 to −2 were calculated, in a supercell of 48 atoms whose images lie 11.2 Å apart. There, at one mean-value k-point, away from Γ, VASP relaxed 32 defect structures with PBEsol, and then, with r²SCAN+rVV10, the best at each charge that the defect held. A relaxation stops, often at its first step in the second functional, once it is predicted to gain under 4 meV more in the first or 8 meV in the second, and that gain is counted. One that runs out of steps may have up to 50 meV left. The size correction (after Kumagai and Oba) uses a static permittivity of 11.4 to 12.0 by axis. Of two sites it is on the one that is lowest at a charge of +2, by 0.04 eV in PBEsol. Its other charges were started only there, and on another site its levels may differ.", "VASP then ran DD-RSH-CAM on four of the defect's structures and on the perfect cell, with the atoms held. Those are the states that were stable in r²SCAN or might become so, and the hybrid hasn't tested any other charge. The valence-band top is the perfect cell's highest level, moved by r²SCAN's step from its k-point to the true top, and the gap of 1.9 eV is DD-RSH-CAM's by our DFT code. These values leave out spin–orbit coupling, which narrows the ground state's gap by 0.16 eV. DD-RSH-CAM's share of exact exchange falls from 100% at short range to 10% at long range, which is the inverse of the crystal's electronic permittivity, and is half way between at 0.4 Å. In our tests DD-RSH-CAM gives Cu₂O its measured gap, but makes those of CuCl, CuBr and CuI 0.5 to 0.8 eV too wide.", "Where Co has a partly filled d or f shell, its levels are less sure, since its structures and spins are r²SCAN's, and a hybrid too can misplace such a shell.", "Only the nearest neighbours are listed, so longer bonds may be left out.", "The remaining notes are on the crystal's structure and ground state.", "r²SCAN+rVV10 puts Cu's and Ag's filled d levels too high, so such a compound's gap is typically 0.6 to 1.1 eV too narrow, and can close.", "With spin–orbit coupling a gap in r²SCAN+rVV10 is usually too narrow, so it needn't be nearer the real one than the gap without."], "structure": {"cell": {"a": 6.009, "c": 11.95}, "sites": [["Cu", "2a", 0, 0, 0], ["Cu", "2c", 0, 0.5, 0.25], ["Ga", "2b", 0, 0, 0.5], ["Al", "2d", 0, 0.5, 0.75], ["Te", "8g", 0.2395, 0.2497, 0.1253]], "relaxed_in": "r²SCAN+rVV10", "starting_structure": "a calculated one from the Open Quantum Materials Database"}, "values": {"host_band_gap_eV": 1.9, "stable_charges": [1, 0], "transition_levels": [{"charges": "+1/0", "above_valence_band_eV": 1.57, "below_conduction_band_eV": 0.33}]}, "ground_state": {"method": "r²SCAN+rVV10", "program": "our DFT code", "energy_above_hull_meV_per_atom": 1, "magnetic_order": "none"}, "notes_on_the_results": {"notes": ["As the Fermi level rises through the gap, the defect's charge goes from +1 to 0. (+1/0) lies 1.57 eV above the valence-band top and 0.33 eV below the conduction-band bottom. No negative state was found to be stable in the gap.", "Counting from the valence-band top, the study from r²SCAN+rVV10's energies, in HSE06's gap of 1.6 eV, has (+1/0) at 0.49 eV. That puts (+1/0) 1.10 eV below HSE06's conduction-band bottom.", "At a charge of +1, with three unpaired electrons and 97% of the atoms' spin on one Co, it has 4 Te at 2.58 Å, where Cu had 4 Te at 2.56 Å. At a charge of 0, with two unpaired electrons and 97% of the atoms' spin on one Co, it has 4 Te at 2.57 Å, where Cu had 4 Te at 2.56 Å."]}, "run_times": {"this_property": ["Our DFT code, r²SCAN DFPT permittivity and Born charges with their ground state (8 atoms, 5×5×5 k-mesh, 8×8×8 k-mesh for the density and further k-points of its own for the field's response): 97 s on 16 vCPUs (Intel Xeon).", "Our DFT code, RPA@r²SCAN dielectric matrix at one q-point with its ground state (8 atoms, 4 k-points, 900 empty bands, 150 eV screening cutoff): 25 s on 16 vCPUs (AMD EPYC).", "Our DFT code, DD-RSH-CAM single point (8 atoms, 75 k-points): 68 s on 16 vCPUs (AMD EPYC).", "Our DFT code, DD-RSH-CAM's screened stand-in single point with band energies (8 atoms, 75 k-points, bands at 4 k-points): 2.5 min on 16 vCPUs (AMD EPYC).", "Our DFT code, r²SCAN single point, 2 runs (8 atoms): 13 s (4×4×4 k-mesh) and 22 s (200 k-points) on 4 vCPUs.", "Our DFT code, r²SCAN single point with band energies, 3 runs (8 atoms): from 12 s (5×5×5 k-mesh, bands at 4 k-points) to 27 s (4×4×4 k-mesh, bands at 62 k-points) on 4 vCPUs (AMD EPYC), summing to 55 s.", "Our DFT code, HSE06 single point with band energies (8 atoms, 75 k-points, bands at 4 k-points): 96 s on 16 vCPUs (AMD EPYC).", "Our DFT code, r²SCAN DFPT Γ-point phonons, permittivity and Born charges with their ground state (8 atoms, 5×5×5 k-mesh, 8×8×8 k-mesh for the density and further k-points of its own for the field's response): 89 s on 16 vCPUs (AMD EPYC).", "pydefect, finite-size charge corrections, 34 runs: 2 to 3 s each on 4 vCPUs, summing to 82 s.", "Its runs, timed or not, include those on the perfect crystal, and the semilocal search for the defect's structures."]}}